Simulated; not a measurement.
{"property": "capture of carriers at a defect's level", "host": "monoclinic ZrO₂", "formula": "ZrO2", "space_group": "P2_1/c", "defect": "As on a site of O", "symbol": "As_O", "level": "(+2/+1)", "series": ["Capture at the levels of As_O in monoclinic ZrO₂", "Capture at the (+2/+1) level of As_O in monoclinic ZrO₂, alone and with a neighbouring defect", "Capture at the (+2/+1) level of defects on a site of O in monoclinic ZrO₂", "Capture at the (+2/+1) level of As on an anion's site, in several hosts"], "method": "Every value is calculated by DFT, and not measured, in our plane-wave PAW DFT code. Each is under its method's name: the screened hybrid HSE06; DD-r²SCAN, which is r²SCAN with a share of 1/ε∞ = 0.206 of unscreened exact exchange; the middle-range hybrid HISS; or plain r²SCAN, whose gap is too narrow. The cell has 144 sites, on r²SCAN's lattice, with one mean-value k-point and smooth cutoffs centred on 510 eV (HSE06 and HISS) and 540 eV (DD-r²SCAN and r²SCAN). Each charge's start came from a search of many sites, shapes and spins in r²SCAN and HSE06. HSE06 relaxed those starts. To find two states that a downhill path joins, one charge's structure is then given the other charge and relaxed. Each method relaxed both states at those spins, and followed each along the line through the minima, with closed shells kept unpolarised. Lower electronic states were searched for at both minima's structures, and not at the other points. The points take a looser SCF tolerance than the default, which moved a test's energy by under 0.2 meV. Where the carrier leaves its orbital on the defect, the difference of the two curves is extended as a straight line. Levels have Kumagai and Oba's correction (Phys. Rev. B 89, 195205), and count from that method's own band edges. The ions beyond the cell are added, as a second vibration that a point charge displaces, to the relaxation energies, Huang–Rhys factors, light, barriers and cross-sections. Cross-sections follow Alkauskas, Yan and Van de Walle (Phys. Rev. B 90, 075202), on each method's anharmonic curves. All take HSE06's electron–phonon coupling with the bands within 26 meV of the edge, uncorrected for the cell's charge, and a point charge's Sommerfeld factor at HSE06's harmonic mean mass. That analysis is by our own code. There is no spin–orbit coupling, dispersion term, vibrational entropy or narrowing of the gap by vibrations.", "lab_check": {"result": "This kind missed most of the marks that were set before it was compared with measurements. Only its levels passed. The figures are HSE06's, mostly for Si, Ge and GaN, and no gate oxide or silicon nitride was checked.", "levels": "Passed in HSE06 and DD-r²SCAN, and missed in the other two. 55 of 57 were found, and missed by 0.13 eV on average (10% of the gap), and by up to 0.67. DD-r²SCAN's missed by 0.13, HISS's by 0.18 and r²SCAN's by 0.28. Differences within a host missed by 0.14 eV, which is 90% of their mean size, though those over 0.2 eV had the right sign in 93% of pairs. The only three in oxides (Ga₂O₃ and ZnO) were all about 0.4 eV too shallow (34 to 71% of their depth). HSE06's gaps of GaN and AlN are 8% too narrow, and the other hybrids' 5 to 16% too wide. Oxides' gaps may be further off.", "relaxation_energies": "Missed. 20 were too large by 0.17 eV on average (53% of the measured mean), as an offset and not a factor, and the other hybrids' were larger still. In GaN about 0.07 eV of that comes from how the measured ones are defined. Changes within a host were good to 28%, and those over 0.1 eV had the right sign in 96% of pairs. Ten phonon energies were 37% too low, largely as they leave out the ions beyond the cell.", "light": "Missed. All 16 energies were too low, by 0.45 eV on average (17%; DD-r²SCAN's missed by 12% and HISS's by 11%) and by up to 1.3 in ZnO, though changes over 0.2 eV within a host all had the right sign. Ten widths in GaN were within 11% on average, but their order was unreliable.", "cross_sections": "Missed badly. 30 of 44 got a value. The 16 that release under three times their relaxation energy were off by a median factor of 10, and by up to 10⁵. The other 14 were off by a median factor of about 6,000, and by up to 10¹⁰ or more, nearly all too low, as were all 7 at attractive centres.", "barriers": "Missed. The cross-sections' own had a value for only 11, which missed by 0.02 eV on average, or as much as their size. Of the 16 classical barriers on the curves, 8 were under 0.1 eV, and the rest were 0.12 to 2.3 eV. So a high barrier or a small cross-section here doesn't show that the real capture is slow."}, "known_error": "A random sample, of 69 levels of 25 defects, was repeated in HSE06 in a cell about twice as large, at one k-point. In gaps over 2 eV the levels moved by 0.3% of the gap on average, the relaxation energies by 1.5% of their mean and the barriers by 5% of theirs. In narrower gaps those were 1.3%, 7% and 27%, the last mostly in a few cases. Cross-sections typically moved under twofold, but at worst by over 10⁵ (in Ge). By the later, fuller set of those repeats, about one in nine distances between the minima, and one in seven Huang–Rhys factors, moved by 10% or more. Searching 26 crossings in all coordinates changed their barriers by about 20% of their mean, and lowered 5 by over 0.1 eV. In a small cell, VASP's HSE06 repeated 172 sums of the two relaxation energies to 0.3% of their mean in the wider gaps, and to 0.5% in the narrower. In one more it ended in another electronic state, and was 55% higher. A barrier that rests on an extended curve is rough. Searching 47 defects again, with three times the random moves, found a state that was over 0.1 eV lower at 5 of their 154 stable charges (3%), all in oxides.", "definitions": "Q is the mass-weighted distance along the straight line from the higher charge's minimum (x = 0) to the lower's (x = 1). A charge's relaxation energy is its energy at the other's structure above its own minimum. Its phonon energy is from the cell's curvature along Q about that minimum, and its Huang–Rhys factor counts the phonons in its relaxation. A barrier on the curves is the least classical energy at which the two states meet, with the carrier at its band's edge. Tunnelling or a crossing off the line can make a real activation energy far lower, and a repulsive centre's field adds to it. Marcus's is (released − λ)²/4λ, for the mean relaxation energy λ, where the two are within twofold. A capture is inverted if it releases more than the final charge's relaxation energy. Light's energies are vertical ones, between the level and that band's edge. They're given where they lie in the gap and both charges keep the carrier on the defect, and don't show that it glows. A width is at half height, for a Gaussian. It takes one vibration along the line for all those in the cell, and so is narrower than they would give wherever soft and stiff ones both take part. A cross-section is for direct capture by many phonons alone, into one final structure, and is the coefficient over √(3kT/m), with the density-of-states mass. It leaves out capture through excited or hydrogen-like states, other vibrations, Auger capture and light, so a real one can be far larger. The carrier is taken to be in its band, though many oxides trap holes by themselves. A host's atom between the sites, with an empty site beside it, has sometimes just swung aside by about 1 Å, with its bonds whole. A small v is a vacancy.", "notes_with_values_in_HSE06_unless_they_name_another_method": ["In this host HSE06 traps a hole with no defect, about 0.18 eV from its band's edge. So a defect binds one only by as much as its level is deeper than that.", "Some of these results are doubtful; see the notes after them."], "band_gap_eV": {"HSE06": 5.29, "DD-r²SCAN": 6.01, "HISS": 6.14, "r²SCAN": 4.15}, "level_above_valence_band_eV": {"HSE06": 2.75, "DD-r²SCAN": 3.13, "HISS": 3.28, "r²SCAN": 2.06}, "distance_between_the_minima_u½Å": {"HSE06": 3.97, "DD-r²SCAN": 4.28, "HISS": 4.34, "r²SCAN": 3.67}, "longest_move_of_an_atom_Å": {"HSE06": 0.34, "DD-r²SCAN": 0.36, "HISS": 0.37, "r²SCAN": 0.3}, "part_of_each_relaxation_energy_from_ions_beyond_the_cell_eV": 0.27, "states": [{"charge": 2, "net_spin_μB": 1, "structure_in_HSE06": "One As lies between the sites, with 2 O at 1.89 to 2.28 Å and 3 Zr at 2.58 to 2.86 Å. A 3-fold site of O is empty, 1.53 Å from the As.", "relaxation_energy_eV": {"HSE06": 1.05, "DD-r²SCAN": 1.1, "HISS": 1.15, "r²SCAN": 0.97}, "phonon_energy_meV": {"HSE06": 34, "DD-r²SCAN": 36, "HISS": 37, "r²SCAN": 32}, "Huang_Rhys_factor": {"HSE06": 26.0, "DD-r²SCAN": 26.0, "HISS": 27.0, "r²SCAN": 25.0}}, {"charge": 1, "net_spin_μB": 0, "structure_in_HSE06": "One As lies between the sites, with 2 O at 1.95 to 2.49 Å and 4 Zr at 2.54 to 2.78 Å. A 3-fold site of O is empty, 1.33 Å from the As.", "relaxation_energy_eV": {"HSE06": 0.9, "DD-r²SCAN": 0.93, "HISS": 0.98, "r²SCAN": 0.82}, "phonon_energy_meV": {"HSE06": 24, "DD-r²SCAN": 25, "HISS": 26, "r²SCAN": 23}, "Huang_Rhys_factor": {"HSE06": 29.0, "DD-r²SCAN": 29.0, "HISS": 31.0, "r²SCAN": 28.0}}], "electron_capture": {"reaction": "As_O(+2) + e⁻ → As_O(+1)", "centre": "attractive", "energy_released_eV": {"HSE06": 2.54, "DD-r²SCAN": 2.88, "HISS": 2.85, "r²SCAN": 2.09}, "Marcus's_barrier_eV": {"HSE06": 0.62, "DD-r²SCAN": 0.87, "HISS": 0.75, "r²SCAN": 0.4}, "emitted_light_eV": {"HSE06": 1.63, "DD-r²SCAN": 1.96, "HISS": 1.87, "r²SCAN": 1.27}, "its_width_at_0_K_eV": {"HSE06": 0.42, "DD-r²SCAN": 0.41, "HISS": 0.42, "r²SCAN": 0.42}, "absorbed_light_that_frees_the_carrier_eV": {"HSE06": 3.58, "DD-r²SCAN": 3.98, "HISS": 4.0, "r²SCAN": 3.06}, "doubts_on_the_cross_section": "With the coupling at As_O(+2) instead, HSE06 gives 4e-24 cm². An attractive centre often captures much faster through its hydrogen-like states.", "direct_multiphonon_cross_section_at_300_K_cm²": {"HSE06": 1.4e-22, "DD-r²SCAN": "under 1e-24", "HISS": 1.3e-24, "r²SCAN": 1.1e-19}, "in_HSE06": {"coupling_eV_per_u½Å": 0.009, "coupling_taken_at": "As_O(+1)", "Sommerfeld_factor_at_300_K": 19.0, "coefficient_at_300_K_cm³_per_s": 9.7e-16, "cross_section_cm²": {"150 K": 8.6e-23, "450 K": 5.1e-22}, "its_activation_energy_near_300_K_eV": 0.06}}, "hole_capture": {"reaction": "As_O(+1) + h⁺ → As_O(+2)", "centre": "repulsive", "energy_released_eV": {"HSE06": 2.75, "DD-r²SCAN": 3.13, "HISS": 3.28, "r²SCAN": 2.06}, "barrier_on_the_curves_eV": {"HSE06": "not found, as the level stops moving", "DD-r²SCAN": "not found, as the level stops moving", "HISS": "not found, as the level stops moving", "r²SCAN": "not found, as the level stops moving"}, "Marcus's_barrier_eV": {"HSE06": 0.81, "DD-r²SCAN": 1.11, "HISS": 1.16, "r²SCAN": 0.38}, "emitted_light_eV": {"HSE06": 1.71, "DD-r²SCAN": 2.03, "HISS": 2.13, "r²SCAN": 1.09}, "its_width_at_0_K_eV": {"HSE06": 0.42, "DD-r²SCAN": 0.41, "HISS": 0.41, "r²SCAN": 0.42}, "absorbed_light_that_frees_the_carrier_eV": {"HSE06": 3.66, "DD-r²SCAN": 4.05, "HISS": 4.26, "r²SCAN": 2.88}, "no_cross_section": "The curves give none."}, "agreement_between_methods": {"the_level_lies": {"in the gap's upper half": "HSE06, DD-r²SCAN and HISS", "in the gap's lower half": "r²SCAN"}, "the_electron's_capture_is": {"inverted": "HSE06, DD-r²SCAN, HISS and r²SCAN"}, "the_hole's_capture_is": {"inverted": "HSE06, DD-r²SCAN, HISS and r²SCAN"}, "range_of_λ_among_the_hybrids_as_percent_of_its_mean": 9}, "atoms_in_HSE06": {"orbital_that_takes_the_carrier": "By Löwdin's projections at x = 0.5 and one k-point, which can make like atoms differ, it has 47% on As1 (mostly p), 12% on Zr1 (mostly d), 9% on Zr3 (mostly d) and 6% on O1 (mostly p), and 1% on the half of the atoms that is furthest from the defect.", "bonds_and_near_distances_that_change_most_Å_from_+2_to_+1": ["O1–As1 1.892 → 2.490", "O2–As1 2.278 → 1.949", "Zr2–As1 3.037 → 2.781", "O1–Zr5 2.225 → 2.060", "Zr1–As1 2.864 → 2.717", "Zr5–O10 2.170 → 2.308"], "columns": "atom | place at x = 0, in Å from the defect's middle | move to x = 1, in Å | moments at x = 0 and 1, in μB | Bader charges likewise", "nearest_atoms": ["As1 | -0.35 0.65 0.20 | 0.11 -0.23 0.16 | 0.46 0.00 | 0.17 -0.29", "O1 | -0.08 1.94 -1.16 | 0.05 0.25 -0.22 | 0.06 0.00 | -1.31 -1.33", "Zr1 | -1.55 -1.86 -0.50 | 0.04 0.01 0.05 | 0.11 0.00 | 2.62 2.57", "O2 | -0.10 0.13 2.40 | -0.02 -0.02 -0.12 | 0.06 0.00 | -1.32 -1.31", "Zr2 | 1.21 -1.41 1.80 | 0.03 -0.06 -0.03 | 0.01 0.00 | 2.69 2.65", "Zr3 | 1.90 0.95 -1.03 | -0.08 0.07 0.02 | 0.08 0.00 | 2.57 2.56", "O3 | 2.60 -0.23 0.66 | 0.04 0.02 0.01 | 0.01 0.00 | -1.40 -1.40", "O5 | -2.67 -0.28 0.80 | -0.08 0.04 0.03 | 0.02 0.00 | -1.37 -1.36", "Zr4 | -1.89 1.31 2.19 | -0.03 0.02 -0.05 | 0.01 0.00 | 2.65 2.63", "O6 | 0.79 0.10 -2.65 | -0.05 -0.02 0.05 | 0.01 0.00 | -1.35 -1.35", "O7 | -0.68 2.95 1.51 | -0.01 0.00 -0.01 | 0.04 0.00 | -1.33 -1.33", "O8 | -0.16 -3.14 -1.24 | 0.00 -0.01 0.01 | 0.00 0.00 | -1.34 -1.34", "Zr5 | -1.42 3.55 -0.42 | 0.07 -0.08 -0.05 | 0.01 0.00 | 2.74 2.73", "O9 | 0.28 2.75 -3.82 | 0.04 -0.03 -0.12 | 0.00 0.00 | -1.34 -1.34", "O10 | -2.49 5.04 0.74 | -0.01 0.02 0.00 | 0.00 0.00 | -1.38 -1.39"]}, "curves_in_HSE06": {"columns": "x | Q in u½Å | the cell's energy in eV above its own minimum, of As_O(+2) | of As_O(+1). Brackets mark a point that the curve leaves out, as one charge's electrons are changing their state there or before it, and a dash one that wasn't obtained.", "points": ["-0.72 | -2.84 | 2.678 | 4.356", "-0.58 | -2.30 | 1.459 | 2.938", "-0.42 | -1.67 | 0.623 | 1.867", "-0.33 | -1.32 | 0.346 | 1.460", "0.00 | 0.00 | 0.000 | 0.633", "0.25 | 0.99 | 0.093 | 0.366", "0.50 | 1.98 | 0.282 | 0.190", "0.75 | 2.98 | 0.508 | 0.057", "1.00 | 3.97 | 0.779 | 0.000", "1.41 | 5.59 | (1.384) | 0.228", "1.65 | 6.53 | (1.873) | 0.631", "1.92 | 7.62 | – | 1.434", "2.18 | 8.66 | – | 2.640"]}, "host_crystal": {"primitive_cell_Å": ["5.1534 0.0000 -0.0098", "0.0000 5.2249 0.0000", "-0.8617 0.0000 5.2606"], "supercell_matrix": [[-1, -2, -1], [1, -2, 1], [-2, 1, 1]], "nearest_image_Å": 12.5, "means_over_directions_in_r²SCAN": {"optical_permittivity": 4.86, "static_permittivity": 20.1, "mean_longitudinal_optical_phonon_meV": 87}, "masses_of_one_band_and_valley_in_HSE06": {"electron": {"density_of_states": 3.1, "harmonic_mean": 1.4}, "hole": {"density_of_states": 3.3, "harmonic_mean": 2.6}}}, "notes_on_the_results": {"notes_with_values_in_HSE06_unless_they_name_another_method": ["In As_O(+2), As has left its site.", "As_O(+2) is never the lowest charge (a negative U), by at least 0.29 eV: +3 and +1 are equal at 3.04 eV from the valence band's edge, though their lowest states and its own aren't all on one kind of site.", "In As_O(+1), As has left its site.", "In HSE06, DD-r²SCAN, HISS and r²SCAN the level stops moving along the line before it reaches the valence band. An excited state, which an extended curve may follow, or other motions could still take it there, so this doesn't show that holes are captured slowly."]}, "run_times": ["HSE06 relaxation and search for lower electronic states in our DFT code, 3 runs (144 atoms): 24 to 27 s each on one H100.", "HSE06 in our DFT code: both charges' relaxations, the points of both curves, and the searches for lower electronic states (144 atoms): 206 s on one H100.", "HSE06 relaxation of the perfect supercell, and band edges in the primitive cell, in our DFT code (144 atoms): 16 s on one H200.", "HSE06 electron–phonon couplings with the band edges in our DFT code (144 atoms): 128 s on one H100.", "DD-r²SCAN in our DFT code: both charges' relaxations, the points of both curves, and the searches for lower electronic states (144 atoms): 228 s on one H100.", "DD-r²SCAN relaxation of the perfect supercell, and band edges in the primitive cell, in our DFT code (144 atoms): 24 s on one H200.", "HISS in our DFT code: both charges' relaxations, the points of both curves, and the searches for lower electronic states (144 atoms): 221 s on one H100.", "HISS relaxation of the perfect supercell, and band edges in the primitive cell, in our DFT code (144 atoms): 33 s on one H200.", "r²SCAN in our DFT code: both charges' relaxations, the points of both curves, and the searches for lower electronic states (144 atoms): 806 s on 32 vCPUs (AMD EPYC 9755).", "r²SCAN relaxation of the perfect supercell, and band edges in the primitive cell, in our DFT code (144 atoms): 12 s on 32 vCPUs (AMD EPYC)."]}